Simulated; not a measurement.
{"guest": "N", "face": "RuAl(110)", "about": "N in place of Al, from the face inwards. That bears on whether it gathers at the face of a growing film of RuAl, or is buried in it. The face was cut from the crystal with a = 2.99 Å, with Al and Ru outermost. In r²SCAN+rVV10 a thinner clean slab has a lower magnetic state, which isn't used.", "method": "Plane-wave PAW DFT in VASP 6.6.1, with its usual datasets at 450 eV. rev-vdW-DF2 made the structures, from the proposals of the learned potential PET-MAD. RPBE, BEEF-vdW and r²SCAN+rVV10 are single points on those, with all lengths scaled to each one's own lattice. The face is an ideal one, in a small cell with no other defect, and energies are electronic unless they say otherwise. The slab is Al36Ru36, 10.6 Å thick with its lowest 24 atoms held, in a cell of 0.76 nm² by 24.1 Å. Its k-mesh is 3×3 for structures and 4×4 shifted for energies, which are extrapolated from a Gaussian smearing of 0.2 eV, and have a dipole correction. The slab's runs have no spin, and each state was tested for a magnet from one start in rev-vdW-DF2. Against rev-vdW-DF2's, lengths are +1.0% in RPBE, +0.6% in BEEF-vdW, -0.4% in r²SCAN+rVV10. The guest is counted from NH3 less 3/2 H2, in the gas, and the atom that it replaces from solid Al, which needn't be in equilibrium with this compound.", "search": "One Al atom was replaced in each of 3 of its planes. At each site, PET-MAD relaxed 32 starts up to 1.5 Å off the site, and DFT the lowest one or two that stayed within 2.4 Å of it and left the other atoms on theirs. Any structure in which whole planes of the film had slid was set aside, even if lower, since these values are for the unfaulted film. The guest may be lower between the atoms, on top of the face, or where a neighbour has filled the site, none of which is sought here, and nor is any barrier.", "known_errors": ["Our check against measurements, mostly quoted ones, had only lone atoms in pure metals, with no halogen and only two on a lattice site. It added the interstitials' zero-point energies. For the deepest H's energy against the enthalpy of solution in the bulk, in 14 cases (H), rev-vdW-DF2 was off by a mean 0.11 eV (24% of their mean size), and by 21% in the changes between them, which met our mark. The first figure is 42% in RPBE, 52% in BEEF-vdW and 23% in r²SCAN+rVV10. For the face's state against the deepest, beside the enthalpy of segregation, in 15 cases (C, S, Si and H), rev-vdW-DF2 was off by a mean 0.29 eV (23% of their mean size), and by 56% in the changes between them, which missed our mark. The first figure is 25% in RPBE, 25% in BEEF-vdW and 30% in r²SCAN+rVV10. Those on a lattice site were off by 0.70 eV (50%) and 0.75 eV (79%), against measurements that we had marked beforehand as weak.", "In random samples, the differences between a case's states and tops moved by a mean 0.01 eV (1% of their mean size) and at most 0.10 eV, in 174 cases, with two more k-points each way in rev-vdW-DF2. Lone atoms' formation energies then moved by a mean 0.01 eV (1% of their mean size) and at most 0.14 eV, in 171 cases. The Bader charges' grid wasn't tested.", "Our DFT code, a second code with its own datasets, differed on the energies between states and tops by a mean 0.02 eV (1% of their mean size) and at most 0.14 eV, in 122 cases, and in r²SCAN+rVV10 by a mean 0.02 eV (1% of their mean size) and at most 0.15 eV, in 122 cases. It didn't repeat the formation energies.", "On lattice sites, a larger slab moved those differences in rev-vdW-DF2 by a mean 0.11 eV (13% of their mean size) and at most 0.53 eV, in 18 cases, and the formation energies by a mean 0.09 eV (5% of their mean size) and at most 0.59 eV, in 20 cases.", "Between the atoms, a larger slab moved those differences in rev-vdW-DF2 by a mean 0.08 eV (4% of their mean size) and at most 0.37 eV, in 9 cases, and the formation energies by a mean 0.05 eV (4% of their mean size) and at most 0.20 eV, in 9 cases.", "With three times the starts, on the same potential, 1 of 119 states and 1 of 15 tops were new or over 0.05 eV lower."], "sites": [{"site_under_the_outermost_atoms_Å": 0.0, "the_guest_lies": "beside or over the vacancy, rather than in it", "formation_energy_eV": {"rev-vdW-DF2": 3.1, "RPBE": 3.45, "BEEF-vdW": 3.26, "r²SCAN+rVV10": 3.44, "range": "0.35 eV, 11% of their mean size", "signs": "agree"}, "energy_over_that_at_4.2_Å_eV": {"rev-vdW-DF2": -1.31, "RPBE": -1.39, "BEEF-vdW": -1.47, "r²SCAN+rVV10": -1.39, "range": "0.16 eV, 12% of their mean size", "signs": "agree"}, "in_rev-vdW-DF2": {"move_off_the_site_Å": 1.3, "height_over_the_clean_face's_outermost_atoms_Å": -0.05, "nearest_neighbours_Å": {"Ru": [1.92, 1.93, 2.02], "Al": [1.99]}, "bader_charge_e": -1.17, "largest_move_of_a_film_atom_Å": 0.32, "it_and_its_neighbours_Å": "N 0.00 0.00 -0.05; Ru 1.80 0.66 -0.06; Ru -1.85 -0.58 -0.07; Al -0.67 1.87 0.11; Ru -0.06 0.15 -2.06"}}, {"site_under_the_outermost_atoms_Å": 2.1, "the_guest_lies": "beside or over the vacancy, rather than in it", "formation_energy_eV": {"rev-vdW-DF2": 4.27, "RPBE": 4.75, "BEEF-vdW": 4.65, "r²SCAN+rVV10": 4.72, "range": "0.48 eV, 10% of their mean size", "signs": "agree"}, "energy_over_that_at_4.2_Å_eV": {"rev-vdW-DF2": -0.15, "RPBE": -0.08, "BEEF-vdW": -0.07, "r²SCAN+rVV10": -0.11, "range": "0.08 eV, 78% of their mean size", "signs": "agree"}, "in_rev-vdW-DF2": {"move_off_the_site_Å": 1.32, "height_over_the_clean_face's_outermost_atoms_Å": -2.16, "nearest_neighbours_Å": {"Ru": [1.88, 1.96, 2.1, 2.1], "Al": [1.97]}, "bader_charge_e": -1.16, "largest_move_of_a_film_atom_Å": 0.4, "it_and_its_neighbours_Å": "N 0.00 0.00 -2.16; Ru -0.04 0.12 -0.28; Ru 0.03 -0.10 -4.11; Al 0.66 -1.86 -2.09; Ru 2.03 0.54 -2.12; Ru -1.92 -0.86 -2.13"}}, {"site_under_the_outermost_atoms_Å": 4.2, "the_guest_lies": "beside or over the vacancy, rather than in it", "formation_energy_eV": {"rev-vdW-DF2": 4.42, "RPBE": 4.84, "BEEF-vdW": 4.72, "r²SCAN+rVV10": 4.84, "range": "0.42 eV, 9% of their mean size", "signs": "agree"}, "in_rev-vdW-DF2": {"move_off_the_site_Å": 1.32, "height_over_the_clean_face's_outermost_atoms_Å": -4.22, "nearest_neighbours_Å": {"Al": [1.97], "Ru": [2.0, 2.01, 2.01, 2.03]}, "bader_charge_e": -1.16, "largest_move_of_a_film_atom_Å": 0.3, "it_and_its_neighbours_Å": "N 0.00 0.00 -4.22; Al 0.66 -1.86 -4.23; Ru -1.85 -0.78 -4.22; Ru 1.94 0.55 -4.22; Ru 0.05 -0.12 -2.21; Ru 0.05 -0.12 -6.25"}}], "doubts": ["Some of these results are doubtful; see the notes after them."], "notes_on_the_results": {"doubts": ["The state at 0.0 Å isn't the lowest that was found. A structure with the guest over 2.4 Å from the site lies 0.43 eV lower, in rev-vdW-DF2 on the structures' mesh, and such structures weren't sought for themselves.", "The state at 2.1 Å isn't the lowest that was found. A structure with one of the film's atoms moved by over 1.5 Å lies 1.06 eV lower, in rev-vdW-DF2 on the structures' mesh, and such structures weren't sought for themselves."]}, "run_times": ["rev-vdW-DF2 single points on a crystal at several volumes in VASP, 2 runs (1 to 2 atoms): 364 to 379 s each on 16 vCPUs (AMD EPYC).", "RPBE single points on a crystal at several volumes in VASP, 2 runs (1 to 2 atoms): 19 to 29 s each on 16 vCPUs (AMD EPYC).", "BEEF-vdW single points on a crystal at several volumes in VASP, 2 runs (1 to 2 atoms): 347 to 378 s each on 16 vCPUs (AMD EPYC).", "r²SCAN+rVV10 single points on a crystal at several volumes in VASP, 2 runs (1 to 2 atoms): 96 to 100 s each on 16 vCPUs (AMD EPYC).", "a search with the learned potential PET-MAD, 4 runs (72 atoms): 42 to 82 s each on 16 vCPUs (AMD EPYC).", "rev-vdW-DF2 relaxation of a slab in VASP, with the learned potential PET-MAD choosing the steps, 10 runs (72 atoms): 670 to 1,821 s each on 16 vCPUs (AMD EPYC, Intel Xeon).", "rev-vdW-DF2 single point on a slab in VASP, with Bader's charges by critic2, 6 runs (72 atoms): 677 to 1,085 s each on 16 vCPUs (AMD EPYC, Intel Xeon).", "RPBE, BEEF-vdW and r²SCAN+rVV10 single points on a slab in VASP, 4 runs (72 atoms): 2,503 to 5,486 s each on 16 vCPUs (AMD EPYC, Intel Xeon).", "rev-vdW-DF2 test for spin in VASP, 4 runs (72 atoms): 1,791 to 4,405 s each on 16 vCPUs (AMD EPYC, Intel Xeon).", "rev-vdW-DF2 relaxation of a molecule, and its single points in four functionals, in VASP, 2 runs (2 to 4 atoms): 132 to 197 s each on 16 vCPUs (AMD EPYC, Intel Xeon)."]}